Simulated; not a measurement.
{"formula": "K2Na3TlO4", "space_group": "Pnnm", "property": "relaxed structure and formation energy", "method": {"name": "r²SCAN", "program": "dft", "known_error": "On oxides and halides in our tests, it missed measured formation enthalpies by 0.07 eV per atom and volumes by 1% on average. Its competing phases and elements may have used any of our builds. Put on one zero, their energies agreed within 0.13 meV per atom in nine of ten, but about one magnetic run in fifty ended in another state."}, "notes": ["A learned potential took the relaxation's first steps, and DFT finished it. No distortion of lower symmetry was looked for, except any that an order of spins or orbitals brings, so the crystal may be unstable against one.", "The values with spin–orbit coupling rest on a further run, with no atom moved. All the others leave it out.", "The hull is built from a list of measured and predicted phases of these elements, in the same method. Most of those were relaxed by a learned potential and then loosely by DFT, which in a few left the potential's cell as it was.", "Without spin–orbit coupling, which lowers free atoms of Tl, Pb, Bi and Po, the cohesive energy is too high.", "A label such as K1 counts that element's sites, in the structure's order.", "The formation energy is relative to bcc K, bcc Na, hcp Tl and O₂ molecules.", "A real form can lie above another if it is made at high pressure or temperature. DFT can also misrank two forms, as r²SCAN puts rutile above anatase, and hcp Co above bcc.", "The gap in r²SCAN is typically 20 to 30% too narrow, by our tests."], "values": {"formation_energy_eV_per_atom": -1.32, "energy_above_hull_meV_per_atom": 6, "cohesive_energy_eV_per_atom": 3.16, "band_gap_eV": 1.83, "gap_is_direct": true, "least_direct_gap_eV": 1.83, "density_g_per_cm3": 4.08, "volume_Å3_per_atom": 16.9, "magnetic_order": "none", "formation_energy_with_spin_orbit_eV_per_atom": -1.316, "band_gap_with_spin_orbit_eV": 1.83, "least_direct_gap_with_spin_orbit_eV": 1.83, "dimensions_of_bonding": 3, "is_polar": false, "nearest_neighbours_Å": {"Tl–O": 2.15, "Na–O": 2.21, "K–O": 2.76}, "neighbours": {"K1": "6 O (2 at 2.79, 2 at 2.88 and 2 at 2.94 Å) [KO₆ octahedron, angles 76 to 102°]", "K2": "6 O at 2.76 to 3.21 Å and 5 Na (2 at 3.12, 2 at 3.17 and 1 at 3.20 Å) [KO₆ octahedron, uneven bonds, angles 72 to 103°]", "Na1 and Na2": "4 O at 2.21 to 2.47 Å [NaO₄, with angles of 93 to 124°]", "Tl": "4 O (2 at 2.15, 1 at 2.19 and 1 at 2.24 Å) [TlO₄ tetrahedron, angles 103 to 122°]", "O1, O2 and O3": "1 Tl at 2.15 to 2.24 Å, 3 Na at 2.21 to 2.47 Å and 3 K at 2.76 to 3.21 Å"}, "shortest_distances_of_other_pairs_Å": {"Na–Tl": 2.83, "Na–Na": 2.89, "K–Tl": 3.38, "K–K": 3.78}, "lowest_mixture_of_other_formulas": [{"formula": "K3Na2TlO4", "space_group": "P2_1/c", "share_of_atoms": 0.667, "formation_energy_eV_per_atom": -1.299, "structure_is_by_analogy": true}, {"formula": "Na5TlO4", "space_group": "Pbca", "share_of_atoms": 0.333, "formation_energy_eV_per_atom": -1.339, "structure_is_from": "the Materials Project"}], "energy_above_that_mixture_meV_per_atom": -7}, "structure": {"cell": {"a": 9.221, "b": 9.551, "c": 7.678}, "sites": [["K", "4e", 0, 0, 0.2462], ["K", "4g", 0.2625, 0.2503, 0], ["Na", "4g", 0.2598, 0.9148, 0], ["Na", "8h", 0.0162, 0.3484, 0.2507], ["Tl", "4g", 0.227, 0.6197, 0], ["O", "4g", 0.0477, 0.7775, 0], ["O", "4g", 0.4393, 0.7224, 0], ["O", "8h", 0.1982, 0.5151, 0.2455]], "relaxed_in": "r²SCAN", "before_relaxation": {"source": "a calculated one from the Materials Project", "space_group": "Pnnm", "cell": {"a": 9.221, "b": 9.532, "c": 7.671}, "sites": [["K", "4e", 0, 0, 0.2464], ["K", "4g", 0.2636, 0.2498, 0], ["Na", "4g", 0.2601, 0.9156, 0], ["Na", "8h", 0.0168, 0.3491, 0.2494], ["Tl", "4g", 0.2274, 0.6206, 0], ["O", "4g", 0.0474, 0.7781, 0], ["O", "4g", 0.4396, 0.7239, 0], ["O", "8h", 0.1981, 0.5155, 0.2459]]}}, "notes_on_the_results": {"notes": ["Through its 4 O, each Na shares edges with 2 Na and 1 Tl, and corners with 4 Na (Na–O–Na 110 to 120°) and 2 Tl. Through its 4 O, Tl shares edges with 3 Na, and corners with 6 Na. That count leaves out K.", "The crystal lies 6 meV per atom above another structure of this formula, one from our own calculations in space group P2_1/m. That structure has a formation energy of −1.326 eV per atom and 16.6 Å³ per atom, and is listed with 20 atoms in its primitive cell. On its own mesh of k-points, that structure's gap is 1.9 eV in r²SCAN.", "The relaxed crystal is itself among the listed phases, one from the Materials Project, and the Materials Project or the COD lists a sample in its space group.", "No moments survive from a start with parallel spins.", "The band gap is direct, at Γ."]}, "run_times": {"relaxation_and_ground_state": ["The learned potential PET-MAD, first guess at the structure, which DFT may not use (40 atoms): 11 s on 4 vCPUs (AMD EPYC).", "r²SCAN single point, 2 runs (40 atoms): 17 s (3×3×3 k-mesh, spin-polarised) and 18 s (72 k-points) on 16 vCPUs (AMD EPYC).", "r²SCAN single point (40 atoms, 12 k-points): 23 s on 4 vCPUs (AMD EPYC).", "r²SCAN relaxation (40 atoms, 3×3×3 k-mesh, 5 steps): 16 s on 16 vCPUs (AMD EPYC).", "r²SCAN single point with band energies, 2 runs (40 atoms, 3×3×3 k-mesh): 10 s (bands at 4 k-points) and 22 s (bands at 42 k-points) on 16 vCPUs (AMD EPYC).", "r²SCAN+SOC single point with band energies (40 atoms, 12 k-points, bands at 12 k-points): 37 s on 16 vCPUs (AMD EPYC).", "Together these used 34 vCPU-minutes."]}}